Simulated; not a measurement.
{"formula": "TlPF6", "space_group": "R-3", "property": "Bader charges", "method": {"name": "r²SCAN, with Bader's analysis of the density", "program": "our DFT code", "known_error": "In our tests on over 100 crystals, our DFT code's and VASP's mean charges of an element differed by 0.01 e in the median, and by about 0.3 e at most, in perchlorates, where our DFT code's match a calculation with all the electrons."}, "notes": ["A Bader charge is not an oxidation state: in a salt it's usually smaller, and in an alloy it also counts how the atoms share the space.", "Our own script averages the atoms' charges, and gives any maximum of the density on a bond between two like atoms of a non-metal or metalloid to those atoms.", "The values leave out spin–orbit coupling.", "The remaining notes are on the crystal's structure and ground state.", "Without spin–orbit coupling, the gap in r²SCAN of a halide of Tl or Pb is typically about 10% too narrow.", "With spin–orbit coupling a gap in r²SCAN is usually too narrow, so it needn't be nearer the real one than the gap without."], "structure": {"cell": {"a": 7.329, "c": 7.423}, "sites": [["Tl", "3a", 0, 0, 0], ["P", "3b", 0, 0, 0.5], ["F", "18f", 0.0564, 0.2014, 0.6265]], "relaxed_in": "r²SCAN", "starting_structure": "a calculated one from the Alexandria database"}, "values": {"mean_charges_e": {"Tl": 0.96, "P": 4.0, "F": -0.83}, "mean_basin_volumes_Å3": {"Tl": 29.2, "P": 2.2, "F": 14.0}}, "ground_state": {"method": "r²SCAN", "program": "our DFT code", "energy_above_hull_meV_per_atom": 0, "magnetic_order": "none"}, "run_times": {"this_property": ["Our DFT code, r²SCAN single point with Bader charges (8 atoms, 320 k-points): 32 s on 4 vCPUs (Intel Xeon)."]}}